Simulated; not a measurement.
{"formula": "PtAg4", "space_group": "C2/m", "property": "Bader charges", "method": {"name": "r²SCAN, with Bader's analysis of the density", "program": "our DFT code", "known_error": "In our tests on over 100 crystals, our DFT code's and VASP's mean charges of an element differed by 0.01 e in the median, and by about 0.3 e at most, in perchlorates, where our DFT code's match a calculation with all the electrons."}, "notes": ["A Bader charge is not an oxidation state: in a salt it's usually smaller, and in an alloy it also counts how the atoms share the space.", "Our own script averages the atoms' charges, and gives any maximum of the density on a bond between two like atoms of a non-metal or metalloid to those atoms.", "Electrons between the atoms, as in an electride, count as an atom's unless the density has a maximum there.", "The values leave out spin–orbit coupling."], "caution": "The crystal's structure or ground state is in some doubt; see the notes after the results.", "structure": {"cell": {"a": 9.535, "b": 2.849, "c": 7.071, "beta": 119.22}, "sites": [["Pt", "2a", 0, 0, 0], ["Ag", "4i", 0.2039, 0, 0.8005], ["Ag", "4i", 0.4042, 0, 0.6073]], "relaxed_in": "r²SCAN", "starting_structure": "a calculated one from the Alexandria database"}, "values": {"mean_charges_e": {"Pt": -0.42, "Ag": 0.11}, "mean_basin_volumes_Å3": {"Pt": 18.9, "Ag": 16.2}}, "ground_state": {"method": "r²SCAN", "program": "our DFT code", "energy_above_hull_meV_per_atom": 15, "magnetic_order": "none"}, "notes_on_the_results": {"notes": ["The remaining notes are on the crystal's structure and ground state.", "Another structure of this formula, one from Alexandria in space group R-3m, lies 8 meV per atom below the crystal."]}, "run_times": {"this_property": ["Our DFT code, r²SCAN single point with Bader charges (5 atoms, 1,080 k-points): 27 s on 4 vCPUs (AMD EPYC)."]}}